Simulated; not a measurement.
{"formula": "LaPO4", "space_group": "P2_1/c", "property": "the elastic constants, and the bulk, shear and Young's moduli", "method": {"name": "small strains, starting from the crystal as relaxed in BLYP", "program": "our DFT code", "run_in": "BLYP", "as_run": ["Our DFT code strained the relaxed crystal, in BLYP."], "by_quantity": ["bulk modulus: BLYP, Hill's mean"], "in_general": "The cell is strained slightly along each independent direction, its atoms are relaxed, and the elastic constants are read from the stresses, in the ground state's own method and magnetic order. The moduli are Hill's means for a dense polycrystal at 0 K. They say how a perfect crystal gives at first, and nothing of when it yields or breaks. Our DFT code, VASP or ABINIT gives the forces and stresses, and our own scripts fit the constants to them. Outside our DFT code they also relax the atoms, and they correct VASP's stress for its cutoff."}, "notes": ["Our DFT code strained the relaxed crystal, in BLYP."], "structure": {"cell": {"a": 6.628, "b": 7.227, "c": 8.418, "beta": 125.8}, "sites": [["La", "4e", 0.19, 0.1578, 0.2865], ["P", "4e", 0.3054, 0.6602, 0.1964], ["O", "4e", 0.1182, 0.6733, 0.6194], ["O", "4e", 0.1898, 0.5066, 0.2497], ["O", "4e", 0.3343, 0.6005, 0.0326], ["O", "4e", 0.4254, 0.2109, 0.1295]], "relaxed_in": "BLYP", "starting_structure": "a measured one from the Crystallography Open Database"}, "values": {"bulk_modulus_in_GPa": 96, "shear_modulus_in_GPa": 44, "Young's_modulus_in_GPa": 115}, "notes_on_the_results": {"notes": ["Elastic constants in GPa (atoms relaxed under strains of about 1%, x along a and y in the plane of a and b): C₁₁ = 207, C₁₂ = 66.8, C₁₃ = 65.8, C₂₂ = 161, C₂₃ = 61.9, C₃₃ = 134, C₄₄ = 41.7, C₅₅ = 41.0, C₆₆ = 41.8, C₁₅ = −2.6, C₂₅ = −13.3, C₃₅ = −12.4, C₄₆ = −8.3.", "A polycrystal, by Hill's mean: bulk modulus 95.9 GPa, shear modulus 44.1 GPa, Young's modulus 115 GPa, Poisson's ratio 0.30."]}, "run_times": {"this_calculation": ["Our DFT code, BLYP relaxation in a fixed cell for the elastic constants, 9 runs (24 atoms, 60 k-points): from 7 s (1 step) to 78 s (6 steps) on 16 vCPUs, summing to 6.5 min."]}}